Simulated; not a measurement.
{"formula": "Sc2Mg3Zr3", "space_group": "Amm2", "property": "magnetic ground state among collinear orders", "method": {"name": "r²SCAN", "program": "dft", "known_error": "On metals with no moment on V to Ni or in an f shell in our tests, it told rightly whether a magnet has a net moment or is an antiferromagnet in 4 of 7, gave moments to 7 of 18 that have no magnetic order, and made weak magnets' moments several times too large. Its competing phases and elements may have used any of our builds. Put on one zero, their energies agreed within 0.13 meV per atom in nine of ten, but about one magnetic run in fifty ended in another state."}, "notes": ["The moments are spins alone, and a site's is that within a sphere whose radius is about 0.4 of its atom's shortest bond.", "A label such as Sc1 counts that element's sites, in the structure's order."], "caution": "Some of these results are doubtful; see the notes after them.", "values": {"magnetic_order": "antiferromagnetic", "kind_of_order_is_decided_in_this_method": false, "net_moment_μB_per_formula_unit": 0.0, "site_moments_μB": {"Sc1": [0.18, -0.18], "Zr2": [0.25, -0.25, 0.18, -0.18]}, "list_of_orders": [{"order": "spins opposed in none of the Sc1–Sc1 pairs at 5.05 Å and all at 6.63 Å (0.1 μB on Zr)", "energy_meV_per_magnetic_atom": -1.8}, {"order": "the ground state's order (spins opposed in all of the Zr2–Zr2 pairs at 3.00 Å, half of the Sc1–Zr2 pairs at 3.19 Å, all of the Sc1–Sc1 pairs at 5.05 Å and half at 6.63 Å)", "energy_meV_per_magnetic_atom": -1.7}, {"order": "spins opposed in none of the Zr2–Zr2 pairs at 3.00 Å, none of the Sc1–Zr2 pairs at 3.19 Å, all of the Sc1–Sc1 pairs at 5.05 Å and none at 6.63 Å", "energy_meV_per_magnetic_atom": -1.3}, {"order": "parallel spins (0.1 μB on Sc and 0.1 μB on Zr)", "energy_meV_per_magnetic_atom": 0}]}, "structure": {"cell": {"a": 5.066, "b": 6.291, "c": 11.618}, "sites": [["Sc", "2a", 0, 0, 0], ["Sc", "2b", 0.5, 0, 0.3405], ["Mg", "2a", 0, 0, 0.5031], ["Mg", "4e", 0.5, 0.2426, 0.0967], ["Zr", "2b", 0.5, 0, 0.8362], ["Zr", "4d", 0, 0.2404, 0.7592]], "relaxed_in": "r²SCAN", "starting_structure": "a calculated one from the Open Quantum Materials Database"}, "ground_state": {"method": "r²SCAN", "program": "dft", "energy_above_hull_meV_per_atom": 113}, "notes_on_the_results": {"notes": ["By their coarse meshes of k-points, the list's energies can be several meV off.", "The magnetic order is undecided, since the lowest states are too close to rank with confidence. One of them has a net moment of 0.3 μB per formula unit, and the values are for another. Spins are opposed in all of the Zr2–Zr2 pairs at 3.03 Å and in half of the Sc1–Zr2 pairs at 3.18 Å. The spins form (111) layers 1.9 Å apart, two up and two down. Only some starts reach its moments, and DFT often gives such a metal moments that the real one lacks, so this one's may not be real.", "This is the lowest state found from eight collinear starts. The list's distances and energies, per magnetic atom, are from rougher runs with fewer k-points, on the structure relaxed from parallel spins. With the two compared states relaxed and with the full k-points, this state lies 1.8 meV per magnetic atom below parallel spins. The order that is lowest in the list has no final run to set against this one, so the pattern of the opposed spins is in doubt. The list leaves out further states, from −0.2 up. The atoms that count as magnetic here are half of the Sc and 2/3 of the Zr."]}}